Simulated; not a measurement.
{"formula": "CsHIF7", "space_group": "P-1", "property": "Bader charges", "method": {"name": "r²SCAN, with Bader's analysis of the density", "program": "our DFT code", "known_error": "In our tests on over 100 crystals, our DFT code's and VASP's mean charges of an element differed by 0.01 e in the median, and by about 0.3 e at most, in perchlorates, where our DFT code's match a calculation with all the electrons."}, "notes": ["Sites are numbered by element in the order of the structure's list, and are given only where an element's atoms differ by 0.05 e or more.", "A Bader charge is not an oxidation state: in a salt it's usually smaller, and in an alloy it also counts how the atoms share the space.", "Our own script averages the atoms' charges, and gives any maximum of the density on a bond between two like atoms of a non-metal or metalloid to those atoms.", "The values leave out spin–orbit coupling.", "The remaining notes are on the crystal's structure and ground state.", "The gap of a halide in r²SCAN is typically 25 to 35% too narrow, by our tests.", "With spin–orbit coupling a gap in r²SCAN is usually too narrow, so it needn't be nearer the real one than the gap without."], "structure": {"cell": {"a": 5.324, "b": 8.197, "c": 8.442, "alpha": 108.7, "beta": 106.31, "gamma": 92.14}, "sites": [["Cs", "2i", 0.1556, 0.3307, 0.2264], ["H", "2i", 0.1883, 0.7147, 0.5559], ["I", "2i", 0.3041, 0.1471, 0.7315], ["F", "2i", 0.0583, 0.8469, 0.5317], ["F", "2i", 0.115, 0.3307, 0.8327], ["F", "2i", 0.2264, 0.0367, 0.8886], ["F", "2i", 0.2716, 0.6165, 0.5852], ["F", "2i", 0.41, 0.9895, 0.2913], ["F", "2i", 0.4346, 0.7263, 0.0569], ["F", "2i", 0.4722, 0.3068, 0.6554]], "relaxed_in": "r²SCAN", "starting_structure": "a measured one from the Crystallography Open Database"}, "values": {"mean_charges_e": {"Cs": 0.96, "H": 0.74, "I": 3.19, "F": -0.7}, "charges_of_unlike_sites_e": {"F1": -0.77, "F2": -0.67, "F3": -0.67, "F4": -0.8, "F5": -0.67, "F6": -0.64, "F7": -0.66}, "mean_basin_volumes_Å3": {"Cs": 35.8, "H": 0.9, "I": 12.3, "F": 16.5}}, "ground_state": {"method": "r²SCAN", "program": "our DFT code", "energy_above_hull_meV_per_atom": 0, "magnetic_order": "none"}, "run_times": {"this_property": ["Our DFT code, r²SCAN single point with Bader charges (20 atoms, 128 k-points): 19 s on 16 vCPUs (AMD EPYC)."]}}